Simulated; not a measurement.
{"formula": "Na2PuBr5", "space_group": "Cmcm", "property": "electric field gradients and quadrupole couplings", "method": {"name": "r²SCAN+U (U = 1 eV on Pu)", "program": "dft", "known_error": "In our tests on 74 crystals, none a known magnet or with a U, 83 quadrupole couplings lay typically 10% from the measured ones, but small ones can be far off, and in four salts with nearly degenerate d orbitals Fe's Mössbauer splittings were mostly 1.6 to 3 times too large."}, "notes": ["The gradients are for atoms at rest. Vzz is the tensor's principal value of largest size. A coupling is the size of eQVzz/h, for the isotope's tabulated quadrupole moment Q (Stone, IAEA, INDC(NDS)-0833, 2021). A site's number counts its element's sites in the structure's order.", "Spin–orbit coupling is left out, which can move the gradients at and beside Pu. In our tests it moved some heavy elements' by next to nothing, and Bi's in Bi₂Se₃ by over half.", "The gradients are those of the magnetic state, whose order, uneven filling of the orbitals or slight distortion can give a site a gradient or an asymmetry that the structure's symmetry forbids. Where it makes a site's atoms differ, the largest is given. An NQR line leaves out the hyperfine field of that order, which would split it.", "The remaining notes are on the crystal's structure and ground state.", "r²SCAN+U can choose the wrong magnetic order, or give one to a crystal that really has none."], "caution": "Some of these results are doubtful; see the notes after them.", "values": {"sites": {"Na": {"Vzz_1e21_V_per_m2": -0.145, "asymmetry": 0.64, "isotope": "23Na", "quadrupole_coupling_size_MHz": 0.365, "highest_NQR_line_MHz": 0.195}, "Pu": {"Vzz_1e21_V_per_m2": null}, "Br1": {"Vzz_1e21_V_per_m2": 12.1, "asymmetry": 0.25, "Vzz_axis": "along a", "isotope": "79Br", "quadrupole_coupling_size_MHz": 90.0, "highest_NQR_line_MHz": 45.5}, "Br2": {"Vzz_1e21_V_per_m2": 9.86, "asymmetry": 0.08, "Vzz_axis": "towards a neighbouring Pu", "isotope": "79Br", "quadrupole_coupling_size_MHz": 73.6, "highest_NQR_line_MHz": 36.8}, "Br3": {"Vzz_1e21_V_per_m2": 6.6, "asymmetry": 0.82, "Vzz_axis": "towards a neighbouring Pu", "isotope": "79Br", "quadrupole_coupling_size_MHz": 49.2, "highest_NQR_line_MHz": 27.2}}}, "structure": {"cell": {"a": 5.762, "b": 14.187, "c": 14.379}, "sites": [["Na", "8f", 0, 0.1502, 0.0548], ["Pu", "4c", 0, 0.8066, 0.25], ["Br", "4c", 0, 0.2594, 0.25], ["Br", "8f", 0, 0.0467, 0.6193], ["Br", "8f", 0, 0.3151, 0.5859]], "relaxed_in": "r²SCAN+U (U = 1 eV on Pu)", "starting_structure": "a calculated one from the Alexandria database"}, "ground_state": {"method": "r²SCAN+U", "program": "dft", "energy_above_hull_meV_per_atom": 43, "magnetic_order": "ferromagnetic", "kind_of_order_is_decided_in_this_method": false}, "notes_on_the_results": {"notes": ["In 10²¹ V/m², Vzz comes out as +25.3 (asymmetry 0.11) at Pu. That isn't given as a value, since the f shell may be partly filled, and this calculation can't be relied on for which of its orbitals are filled.", "By Löwdin's projections, Br1's p orbital along the axis of Vzz holds 1.72 electrons, and the two across it 1.85 each on average; Br2's p orbital along the axis of Vzz holds 1.76 electrons, and the two across it 1.87 each on average; Br3's p orbital along the axis of Vzz holds 1.79 electrons, and the two across it 1.88 each on average. These counts move charge from anions to cations, so they compare only between sites with like neighbours, and to about 0.03 electron. In our tests an imbalance of under 0.2 electron followed the gradient poorly.", "Where the asymmetry is near 1, Vzz's sign and axis say little.", "The remaining notes are on the crystal's structure and ground state.", "The ground state's moments on plutonium are the spins alone, without the orbital moments that spin–orbit coupling brings. The real moments on plutonium, and their order, may be quite different, or they may vanish.", "The magnetic order is undecided, since the lowest states are too close to rank with confidence.", "The electrons with a U may settle in several states, and this is the lowest that a search found in this cell."]}, "run_times": {"this_property": ["r²SCAN+U single point with electric field gradients (16 atoms, 80 k-points, spin-polarised): 82 s on 16 vCPUs (Intel Xeon).", "r²SCAN+U single point (16 atoms, 80 k-points, spin-polarised): 69 s on 16 vCPUs (Intel Xeon).", "Together these used 40 vCPU-minutes."]}}